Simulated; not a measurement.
{"formula": "NaOsH2Cl8", "space_group": "C2/m", "property": "relaxed structure and formation energy", "method": {"name": "r²SCAN+rVV10", "program": "dft", "known_error": "On molecular and organic crystals with hydrogen in our tests, none with a Hubbard U, it put 14 formation energies 0.1 eV per atom below their measured enthalpies, and made volumes 5% too small, on average. Its competing phases and elements may have used any of our builds. Put on one zero, their energies agreed within 0.13 meV per atom in nine of ten, but about one magnetic run in fifty ended in another state."}, "notes": ["The values with spin–orbit coupling rest on a further run, with no atom moved and the spins started along c. All the others leave it out.", "The hull is built from a list of measured and predicted phases of these elements, in the same method. Most of those were relaxed by a learned potential and then loosely by DFT, which in a few left the potential's cell as it was.", "In our tests the cohesive energies of 22 transition metals missed by 0.4 eV per atom on average, and a compound carries its elements' errors in proportion.", "A label such as Cl1 counts that element's sites, in the structure's order.", "Through its 6 Cl, Na shares edges with 2 Os. Through its 6 Cl, Os shares edges with 2 Na.", "The formation energy is relative to bcc Na, hcp Os, H₂ molecules and Cl₂ molecules.", "Our list of phases has no other structure of this formula, so none was compared.", "Its gap is called direct or indirect in the zone of the magnetic cell, which is twice as large as the crystal's primitive cell and folds its bands.", "Without a U, the gap in r²SCAN+rVV10 of a compound with moments on an open d shell can be several times too narrow.", "With spin–orbit coupling a gap in r²SCAN+rVV10 is usually too narrow, so it needn't be nearer the real one than the gap without.", "The magnetic orders were compared without spin–orbit coupling, which is strong on Os, and can change which is lowest.", "r²SCAN+rVV10 can choose the wrong magnetic order, or give one to a crystal that really has none."], "structure": {"cell": {"a": 9.723, "b": 7.315, "c": 7.646, "beta": 92.44}, "sites": [["Na", "2a", 0, 0, 0], ["Os", "2c", 0, 0, 0.5], ["H", "4i", 0.2812, 0, 0.8087], ["Cl", "4i", 0.2366, 0, 0.5076], ["Cl", "4i", 0.2898, 0, 0.9791], ["Cl", "8j", -0.0033, 0.2258, 0.288]], "relaxed_in": "r²SCAN+rVV10", "before_relaxation": {"source": "a calculated one from the Alexandria database", "space_group": "C2/m", "cell": {"a": 10.219, "b": 8.637, "c": 7.898, "beta": 91.57}, "sites": [["Na", "2a", 0, 0, 0], ["Os", "2c", 0, 0, 0.5], ["H", "4i", 0.2679, 0, 0.7986], ["Cl", "4i", 0.2271, 0, 0.5242], ["Cl", "4i", 0.2806, 0, 0.9648], ["Cl", "8j", 0.0093, 0.1914, 0.2937]]}}, "values": {"formation_energy_eV_per_atom": -0.914, "energy_above_hull_meV_per_atom": 4, "cohesive_energy_eV_per_atom": 2.99, "band_gap_eV": 1.04, "gap_is_direct": false, "least_direct_gap_eV": 1.08, "density_g_per_cm3": 3.05, "volume_Å3_per_atom": 22.64, "magnetic_order": "antiferromagnetic", "kind_of_order_is_decided_in_this_method": true, "net_moment_μB_per_formula_unit": 0.0, "formation_energy_with_spin_orbit_eV_per_atom": -0.915, "band_gap_with_spin_orbit_eV": 0.93, "dimensions_of_bonding": 1, "is_polar": false, "nearest_neighbours_Å": {"H–Cl": 1.3, "Os–Cl": 2.3, "Na–Cl": 2.75}, "neighbours": {"Na": "6 Cl (4 at 2.75 and 2 at 2.83 Å) [NaCl₆ octahedron, angles 74 to 106°]", "Os": "6 Cl (2 at 2.30 and 4 at 2.31 Å) [OsCl₆ octahedron]", "H": "1 Cl at 1.30 Å, facing 1 Cl at 2.32 Å (Cl–H···Cl 173°)", "Cl1": "1 Os at 2.30 Å", "Cl2": "1 H at 1.30 Å and 1 Na at 2.83 Å", "Cl3": "1 Os at 2.31 Å and 1 Na at 2.75 Å"}, "shortest_distances_of_other_pairs_Å": {"Na–Os": 3.82}, "lowest_mixture_of_other_formulas": [{"formula": "NaOsCl6", "space_group": "P4_2/m", "share_of_atoms": 0.667, "formation_energy_eV_per_atom": -1.06, "structure_is_from": "OQMD"}, {"formula": "HCl", "space_group": "Cmc2_1", "share_of_atoms": 0.333, "formation_energy_eV_per_atom": -0.632, "structure_is_from": "the Materials Project"}], "energy_above_that_mixture_meV_per_atom": 4}, "notes_on_the_results": {"notes": ["DFT reaches this structure both by itself and after a learned potential has taken the relaxation's first steps. No distortion of lower symmetry was looked for, except any that an order of spins or orbitals brings, so the crystal may be unstable against one.", "The strongest bonds, judged by their lengths, form chains, and the shortest contact between those is H–Cl at 3.06 Å. Between atoms other than H it is Cl–Cl at 3.58 Å."]}, "run_times": {"relaxation_and_ground_state": ["The learned potential PET-MAD, first guess at the structure, which DFT may not use (12 atoms): 15 s on 4 vCPUs (AMD EPYC).", "r²SCAN+rVV10 single point, 8 runs (12 atoms): from 7 s (36 k-points, spin-polarised) to 12 s (48 k-points, spin-polarised, light settings) on 4 vCPUs, summing to 68 s.", "r²SCAN+rVV10 single point, 13 runs (spin-polarised): from 5 s (24 atoms, 25 k-points, light settings) to 16 s (24 atoms, 32 k-points, light settings) on 16 vCPUs, summing to 1.9 min.", "r²SCAN+rVV10 relaxation, 6 runs (spin-polarised): from 7 s (12 atoms, 18 k-points, 7 steps) to 22 s (12 atoms, 72 k-points, 8 steps) on 16 vCPUs, summing to 78 s.", "r²SCAN+rVV10 single point with band energies, 4 runs (24 atoms, spin-polarised): from 11 s (72 k-points, bands at 10 k-points) to 20 s (72 k-points, bands at 64 k-points) on 16 vCPUs, summing to 60 s.", "r²SCAN+rVV10+SOC single point with band energies, 2 runs (24 atoms, 16 k-points): 22 s (bands at 10 k-points) and 38 s (with a search for the band edges over many further k-points) on 16 vCPUs (AMD EPYC).", "Together these used 89 vCPU-minutes."]}}